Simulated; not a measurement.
{"formula": "AgSb(SO4)2", "space_group": "R-3", "property": "Seebeck coefficient against doping and temperature", "of": {"carriers": "electrons"}, "method": {"name": "Boltzmann equation at a constant relaxation time, on HSE06's bands with spin–orbit coupling, as our own script fitted them to its levels and r²SCAN's", "program": "The DFT code and BoltzTraP2 26.3.1", "known_error": "In our only tests with gaps over 1 eV in r²SCAN, on three oxides and TiCoSb, whose gaps reach 2.2 eV, it fell short of all 14 measured coefficients, typically by a third."}, "notes": ["BoltzTraP2 interpolated the bands from 182 k-points that symmetry leaves distinct, and misses further points near the edges by about 1 meV.", "Each mass is that of one parabolic band with as many electrons and the same conductivity or Seebeck coefficient.", "The values without an axis are for grains of all orientations side by side.", "While one sign of carrier conducts, the coefficient depends on how the relaxation time changes with energy, and not on its length. The second set of values has scattering in proportion to the density of states, which in doped crystals missed measurements by more, nearly always falling short, and sometimes had the wrong sign.", "The highest power factor is sought among the dopings of 10¹⁷ to 10²¹ per cm³ that give the coefficient the carriers' own sign, and leave the Fermi level within 0.5 eV of the gap.", "Doping only moves the Fermi level in the static crystal's bands, which is crude at 10²¹ per cm³. Phonon drag and polarons are left out, and whether the crystal can be so doped or so heated isn't calculated.", "The remaining notes are on the crystal's structure and ground state.", "r²SCAN puts Cu's and Ag's filled d levels too high, so such a compound's gap is typically 0.8 to 1.5 eV too narrow, and can close."], "structure": {"cell": {"a": 4.975, "c": 21.549}, "sites": [["Ag", "3a", 0, 0, 0], ["Sb", "3b", 0, 0, 0.5], ["S", "6c", 0, 0, 0.2548], ["O", "6c", 0, 0, 0.3219], ["O", "18f", 0.017, 0.2899, 0.7699]], "relaxed_in": "r²SCAN", "starting_structure": "a calculated one from the Alexandria database"}, "values": {"net_doping_per_cm3": [1e+18, 1e+19, 1e+20, 1e+21], "seebeck_coefficient_microvolt_per_K": {"300 K": [-455, -262, -98, -32], "600 K": [-554, -357, -175, -58], "900 K": [-628, -431, -241, -88]}, "seebeck_coefficient_with_scattering_by_density_of_states_microvolt_per_K": {"300 K": [-398, -207, -53, 62], "600 K": [-488, -292, -108, 41], "900 K": [-557, -360, -168, 2]}, "seebeck_coefficient_by_axis_microvolt_per_K": {"a": {"300 K": [-455, -262, -98, -34], "600 K": [-554, -358, -176, -60], "900 K": [-629, -432, -242, -89]}, "c": {"300 K": [-455, -261, -99, -24], "600 K": [-553, -357, -174, -53], "900 K": [-626, -429, -238, -84]}}, "conductivity_over_relaxation_time_1e18_per_ohm_m_s": {"300 K": [0.035, 0.35, 3.1, 13], "600 K": [0.027, 0.27, 2.4, 11], "900 K": [0.017, 0.17, 1.5, 8.0]}, "conductivity_over_relaxation_time_by_axis_1e18_per_ohm_m_s": {"a": {"300 K": [0.038, 0.37, 3.3, 14], "600 K": [0.03, 0.29, 2.6, 12], "900 K": [0.018, 0.18, 1.6, 8.7]}, "c": {"300 K": [0.029, 0.29, 2.6, 11], "600 K": [0.023, 0.23, 2.0, 8.8], "900 K": [0.014, 0.14, 1.3, 6.6]}}, "fermi_level_above_the_conduction_band_bottom_eV": {"300 K": [-0.07, -0.01, 0.09, 0.29], "600 K": [-0.21, -0.09, 0.05, 0.24], "900 K": [-0.39, -0.21, -0.03, 0.19]}, "conductivity_mass_in_electron_masses": {"300 K": [0.81, 0.82, 0.91, 2.1], "600 K": [1.0, 1.0, 1.2, 2.6], "900 K": [1.7, 1.7, 1.9, 3.5]}, "seebeck_mass_in_electron_masses": {"300 K": [0.74, 0.75, 0.76, 1.1], "600 K": [0.8, 0.8, 0.83, 0.98], "900 K": [0.95, 0.95, 0.97, 1.0]}, "highest_power_factor_over_relaxation_time_1e10_W_per_m_K2_s": {"300 K": 3.2, "600 K": 7.4, "900 K": 9.8}, "doping_at_that_power_factor_per_cm3": {"300 K": 5e+19, "600 K": 1e+20, "900 K": 2e+20}, "seebeck_coefficient_at_that_power_factor_microvolt_per_K": {"300 K": -140, "600 K": -160, "900 K": -176}, "gap_of_these_bands_eV": 4.66}, "ground_state": {"method": "r²SCAN", "program": "dft", "energy_above_hull_meV_per_atom": 52, "magnetic_order": "none"}, "notes_on_the_results": {"notes": ["The bands are r²SCAN's, corrected by a fit to HSE06's own levels at 46 k-points. Near the edges the fit misses a point that is left out of it by about 6 meV, on average.", "The bands have a gap of 4.66 eV, against a gap of 3.67 eV in r²SCAN with spin–orbit coupling.", "Within 0.3 eV of their bottom, the conduction bands have minima at the zone-boundary point k = (0, 0, 1.5) (one valley). Here k is in the reciprocal axes of the conventional cell. Valleys with a barrier of under 15 meV between them count as one."]}, "run_times": {"this_property": ["r²SCAN+SOC single point with band energies, 6 runs (12 atoms, 81 k-points): from 7 s (bands at 5 k-points) to 31 s (bands at 103 k-points) on 16 vCPUs (Intel Xeon), summing to 1.8 min.", "Gaussian-process model of a hybrid's correction to the bands, 3 runs: 1 s each on 4 vCPUs (AMD EPYC), summing to 3 s.", "HSE06+SOC single point with band energies, 2 runs (12 atoms, 25 k-points, light settings): 2.0 min (bands at 18 k-points) and 2.3 min (bands at 23 k-points) on 16 vCPUs (Intel Xeon).", "BoltzTraP2, band interpolation and Boltzmann transport (12 atoms, 8 bands, 182 irreducible k-points): 5 s on 4 vCPUs (AMD EPYC).", "BoltzTraP2, band interpolation and search for valleys (12 atoms, 8 bands, 182 irreducible k-points): 2 s on 4 vCPUs (AMD EPYC).", "Together these used 99 vCPU-minutes."]}}